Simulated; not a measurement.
{"formula": "LaPt2Ge2", "space_group": "P2_1/m", "property": "electric field gradients and quadrupole couplings", "method": {"name": "r²SCAN", "program": "our DFT code", "known_error": "In our tests on 74 crystals, 83 quadrupole couplings of various elements lay typically 10% from the measured ones, and within 25% four times in five, though small ones can be far off."}, "notes": ["The gradients are for atoms at rest. Vzz is the tensor's principal value of largest size. A coupling is the size of eQVzz/h, for the isotope's tabulated quadrupole moment Q (Stone, IAEA, INDC(NDS)-0833, 2021). A site's number counts its element's sites in the structure's order. The gradients are calculated with harder PAW data than usual, which can change the gradients at elements other than Pt by about a tenth.", "Spin–orbit coupling is left out, which can move the gradients at and beside Pt. In our tests it moved some heavy elements' by next to nothing, and Bi's in Bi₂Se₃ by over half."], "caution": "Some of these results are doubtful; see the notes after them.", "values": {"sites": {"La": {"Vzz_1e21_V_per_m2": 2.68, "asymmetry": 0.33, "isotope": "139La", "quadrupole_coupling_size_MHz": 13.3, "highest_NQR_line_MHz": 2.83}, "Ge1": {"Vzz_1e21_V_per_m2": 1.01, "asymmetry": 0.71, "isotope": "73Ge", "quadrupole_coupling_size_MHz": 4.8, "highest_NQR_line_MHz": 0.767}, "Ge2": {"Vzz_1e21_V_per_m2": -7.54, "asymmetry": 0.03, "isotope": "73Ge", "quadrupole_coupling_size_MHz": 35.7, "highest_NQR_line_MHz": 5.95}}}, "structure": {"cell": {"a": 4.443, "b": 4.429, "c": 9.911, "beta": 90.53}, "sites": [["La", "2e", 0.248, 0.25, 0.2546], ["Pt", "2e", 0.2539, 0.25, 0.6215], ["Pt", "2e", 0.7776, 0.25, 0.0011], ["Ge", "2e", 0.2703, 0.25, 0.8737], ["Ge", "2e", 0.7519, 0.25, 0.5003]], "relaxed_in": "r²SCAN", "starting_structure": "a calculated one from the Open Quantum Materials Database"}, "ground_state": {"method": "r²SCAN", "program": "our DFT code", "energy_above_hull_meV_per_atom": 11, "magnetic_order": "none"}, "notes_on_the_results": {"notes": ["At Pt1, a coarser mesh of k-points changes the gradient by 24%.", "By Löwdin's projections, Pt1's d orbitals hold 8.92 electrons, and dxy + dx²−y² − (dxz + dyz)/2 − dz² is 0.00, with z along the axis of Vzz; Pt2's d orbitals hold 9.00 electrons, and dxy + dx²−y² − (dxz + dyz)/2 − dz² is −0.02, with z along the axis of Vzz. These counts move charge from anions to cations, so they compare only between sites with like neighbours, and to about 0.03 electron. A positive imbalance makes Vzz more positive, but uneven p orbitals, which aren't counted, often outweigh it.", "The gradient at Pt1 and Pt2 is what is left of large parts that cancel. In our repeats of gradients over 0.3 × 10²¹ V/m² that passed our other checks, our DFT code's and VASP's sizes differed by over a quarter at 3 of 36 sites of Pd and 12 of 55 of Pt.", "At La, Ge1 and Ge2, a coarser mesh of k-points may change the gradient by up to a quarter, or by 0.04 × 10²¹ V/m² where it is small.", "The remaining notes are on the crystal's structure and ground state.", "The crystal lies 11 meV per atom above another structure of this formula, one from the Materials Project in space group P2_1/c."]}, "run_times": {"this_property": ["Our DFT code, r²SCAN single point with electric field gradients, 2 runs (10 atoms, 800 eV cutoff): 85 s (968 k-points) and 3.1 min (2,028 k-points) on 16 vCPUs (Intel Xeon).", "Our DFT code, r²SCAN single point (10 atoms, 486 k-points): 66 s on 16 vCPUs (Intel Xeon).", "Together these used 89 vCPU-minutes."]}}